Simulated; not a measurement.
{"formula": "Cs2Ag2Br5", "space_group": "P4/mmm", "property": "Bader charges", "method": {"name": "r²SCAN+rVV10, with Bader's analysis of the density", "program": "our DFT code", "known_error": "In our tests on over 100 crystals, our DFT code's and VASP's mean charges of an element differed by 0.01 e in the median, and by about 0.3 e at most, in perchlorates, where our DFT code's match a calculation with all the electrons."}, "notes": ["Sites are numbered by element in the order of the structure's list, and are given only where an element's atoms differ by 0.05 e or more.", "A Bader charge is not an oxidation state: in a salt it's usually smaller, and in an alloy it also counts how the atoms share the space.", "Our own script averages the atoms' charges, and gives any maximum of the density on a bond between two like atoms of a non-metal or metalloid to those atoms.", "Electrons between the atoms, as in an electride, count as an atom's unless the density has a maximum there."], "caution": "The crystal's structure or ground state is in some doubt; see the notes after the results.", "values": {"mean_charges_e": {"Cs": 0.85, "Ag": 0.58, "Br": -0.57}, "charges_of_unlike_sites_e": {"Br1": -0.67, "Br2": -0.55}, "mean_basin_volumes_Å3": {"Cs": 38.6, "Ag": 20.9, "Br": 36.5}}, "structure": {"cell": {"a": 5.311, "c": 10.914}, "sites": [["Cs", "1a", 0, 0, 0], ["Cs", "1b", 0, 0, 0.5], ["Ag", "2h", 0.5, 0.5, 0.2533], ["Br", "1c", 0.5, 0.5, 0], ["Br", "4i", 0, 0.5, 0.277]], "relaxed_in": "r²SCAN+rVV10", "starting_structure": "a calculated one from the Alexandria database"}, "ground_state": {"method": "r²SCAN+rVV10", "program": "our DFT code", "energy_above_hull_meV_per_atom": 29, "magnetic_order": "none"}, "notes_on_the_results": {"notes": ["The basins leave out 2% of the cell, where the density is under 0.001 electrons per bohr³.", "The remaining notes are on the crystal's structure and ground state.", "By the formula's charges, there are holes on its Ag or its anions, which r²SCAN+rVV10 may spread too far. So the real crystal may have moments or a gap, as most other salts with such holes do in our calculations."]}, "run_times": {"this_property": ["Our DFT code, r²SCAN+rVV10 single point with Bader charges (9 atoms, 294 k-points): 21 s on 4 vCPUs (Intel Xeon)."]}}